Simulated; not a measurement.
{"formula": "LiYF4", "space_group": "I4_1/a", "property": "sound speeds, the Debye temperature, and rough estimates of the thermal conductivity", "method": {"name": "Christoffel's equation for sound, starting from the crystal as relaxed in optB86b-vdW", "program": "VASP 6.6.1", "run_in": "optB86b-vdW", "by_quantity": ["Debye temperature, longitudinal speed of sound, transverse speed of sound: optB86b-vdW, from the elastic constants"], "in_general": "The elastic constants, from strained cells in the ground state's own method, give the speeds and the Debye temperature. Cahill's model gives the conductivity of a glass, and Slack's formula a rough one for the crystal, with no scattering calculated and the anharmonicity guessed from Poisson's ratio. In our test on 51 measured crystals, with r²SCAN's elastic constants, Slack's was typically off by a factor of 2.6, either way. The ground state's own program gives the stresses. Our own scripts fit the elastic constants to them, and apply the published formulas.", "as_run": ["These runs relaxed the crystal again, and strained it, with the PAW file Y_sv."]}, "structure": {"origin_choice": 2, "cell": {"a": 5.178, "c": 10.756}, "sites": [["Li", "4a", 0, 0.25, 0.125], ["Y", "4b", 0, 0.25, 0.625], ["F", "16f", 0.165, 0.0305, 0.7938]], "relaxed_in": "optB86b-vdW", "starting_structure": "a measured one from the Crystallography Open Database"}, "values": {"longitudinal_sound_speed_of_a_polycrystal_in_km/s": 5.67, "shear_sound_speed_of_a_polycrystal_in_km/s": 2.86, "Debye_mean_of_the_sound_speeds_in_km/s": 3.18, "highest_sound_speed_in_any_direction_in_km/s": 6.41, "lowest_sound_speed_in_any_direction_in_km/s": 1.92, "acoustic_impedance_of_a_polycrystal_in_MRayl": 22.4, "Debye_temperature_from_the_elastic_constants_in_K": 414, "least_lattice_thermal_conductivity_at_300_K_by_Cahill's_model_in_W/(m_K)": 1.05, "lattice_thermal_conductivity_at_300_K_by_Slack's_formula_in_W/(m_K)": 2.3}, "notes_on_the_results": {"notes": ["Sound, from the elastic constants by VASP's optB86b-vdW: in a polycrystal 5.67 km/s lengthwise and 2.86 in shear, from a bulk modulus of 83.7 GPa, a shear modulus of 32.4 GPa and a density of 3.95 g/cm³. Its acoustic impedance is 22.4 MRayl.", "The three waves' speeds in km/s are 5.58, 3.13 and 2.30 along a; 6.41, 3.13 and 3.13 along c. Over all directions they range from 1.92 to 6.41.", "Debye temperature: 414 K, from a mean speed of 3.18 km/s, which is over the single crystal's directions and weights the slowest waves most.", "Cahill's model gives 1.05 W/(m K) at 300 K for the conductivity that its lattice would have as a glass, which is roughly the least that it could have.", "Slack's formula gives 2.3 W/(m K) at 300 K, for 12 atoms in the primitive cell and a Grüneisen parameter of 1.96, which is only guessed from Poisson's ratio, 0.33. No scattering of phonons was calculated.", "These runs relaxed the crystal again, and strained it, with the PAW file Y_sv. The structure given here is from a relaxation with Y_sv_GW, and its volume is within 0.1% of theirs."]}, "run_times": {"this_calculation": ["VASP, optB86b-vdW single point for the elastic constants, 2 runs (12 atoms): 39 s (32 k-points, spin-polarised, light settings) and 46 s (128 k-points) on 16 vCPUs (AMD EPYC).", "VASP, optB86b-vdW relaxation for the elastic constants (12 atoms, 32 k-points, 3 steps): 88 s on 16 vCPUs (AMD EPYC).", "The learned potential PET-OMat, finite-difference Hessian to precondition DFT's relaxation for the elastic constants, 5 runs (12 atoms): 14 to 17 s each on 4 vCPUs (AMD EPYC), summing to 76 s.", "VASP, optB86b-vdW relaxation in a fixed cell for the elastic constants, 5 runs (12 atoms, 128 k-points): from 74 s (2 steps) to 7.6 min (3 steps) on 16 vCPUs (AMD EPYC), summing to 21 min.", "Together these used 6.6 vCPU-hours."]}}